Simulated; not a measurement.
{"formula": "SrTiO3", "space_group": "Imma", "property": "core-level binding energy in X-ray photoemission", "of": {"line": "O 1s"}, "method": {"name": "HSE06 without the valence electrons' spin–orbit coupling, with a core electron taken out of one atom in a supercell of 80 atoms, and the valence electrons relaxed (ΔSCF)", "program": "dft", "known_error": "In our tests without moments, this calculation in HSE06 missed 25 measured lines of B to Ti by 0.45 eV on average, mostly on the low side."}, "notes": ["The hole leaves the supercell charged. The DFT code adds 0.37 eV for its periodic images, with the electrons' permittivity of 5.6 to 5.7 that it gives in r²SCAN.", "Counted from the valence band's top, an energy tells as much of that top as of the atom's charge, and a spectrum that is counted from the Fermi level would lie higher.", "The sites of O are numbered as the structure lists them, and a value without a site is the mean over its atoms.", "The energies are the calculation's own, with no measured line to set their scale. In the supercell, the DFT code's search for a lower state of the electrons was off. Satellites, vibrations and surfaces are left out.", "The remaining notes are on the crystal's structure and ground state.", "The gap in r²SCAN is typically 20 to 30% too narrow, by our tests."], "structure": {"cell": {"a": 5.522, "b": 7.805, "c": 5.53}, "sites": [["Sr", "4e", 0, 0.25, 0.5003], ["Ti", "4a", 0, 0, 0], ["O", "4e", 0, 0.25, 0.0228], ["O", "8g", 0.25, 0.5115, 0.25]], "relaxed_in": "r²SCAN", "starting_structure": "a calculated one from the Open Quantum Materials Database"}, "values": {"binding_energy_from_the_valence_band_top_eV": 526.36, "binding_energy_from_the_valence_band_top_by_site_eV": {"O1": 526.36, "O2": 526.37}, "counted_from": "the valence band's top"}, "ground_state": {"method": "r²SCAN", "program": "dft", "energy_above_hull_meV_per_atom": 0, "magnetic_order": "none"}, "notes_on_the_results": {"notes": ["The same calculation in plain r²SCAN gives a mean of 527.71 eV. Part of that difference is the core's own, and alike in all of the element's crystals.", "The remaining notes are on the crystal's structure and ground state.", "The crystal's relaxation began in space group Pnma with 20 atoms in the primitive cell, and ended within 0.03 Å of the higher symmetry of space group Imma."]}, "run_times": {"this_property": ["HSE06 single point (10 atoms, 64 k-points): 9 s on 16 vCPUs (AMD EPYC).", "r²SCAN DFPT permittivity and Born charges with their ground state (10 atoms, 144 k-points, further k-points of its own for the field's response): 12 s on 16 vCPUs (AMD EPYC).", "pydefect, image-charge correction: 2 s on 4 vCPUs (AMD EPYC).", "HSE06 ΔSCF core-level binding energy from a ground state and a spin-polarised core-hole run, 2 runs (80 atoms, 8 k-points): 16 to 20 min each on 32 vCPUs (AMD EPYC).", "r²SCAN single point (10 atoms, 64 k-points): 5 s on 4 vCPUs (Intel Xeon).", "r²SCAN ΔSCF core-level binding energy from a ground state and a spin-polarised core-hole run, 2 runs (80 atoms, 8 k-points): 80 to 83 s each on 16 vCPUs (AMD EPYC).", "Together these used 20 vCPU-hours."]}}